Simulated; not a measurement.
{"formula": "Al2O3", "space_group": "Pbcn", "property": "Seebeck coefficient against doping and temperature", "of": {"carriers": "holes"}, "method": {"name": "Boltzmann equation at a constant relaxation time, on HSE06's bands with spin–orbit coupling, as our own script fitted them to its levels and r²SCAN's", "program": "The DFT code and BoltzTraP2 26.3.1", "known_error": "In our only tests with gaps over 1 eV in r²SCAN, on three oxides and TiCoSb, whose gaps reach 2.2 eV, it fell short of all 14 measured coefficients, typically by a third."}, "notes": ["BoltzTraP2 interpolated the bands from 124 k-points that symmetry leaves distinct, and misses further points near the edges by about 3 meV.", "Each mass is that of one parabolic band with as many holes and the same conductivity or Seebeck coefficient.", "The values without an axis are for grains of all orientations side by side.", "While one sign of carrier conducts, the coefficient depends on how the relaxation time changes with energy, and not on its length. The second set of values has scattering in proportion to the density of states, which in doped crystals missed measurements by more, nearly always falling short, and sometimes had the wrong sign.", "Doping only moves the Fermi level in the static crystal's bands, which is crude at 10²¹ per cm³. Phonon drag and polarons are left out, and whether the crystal can be so doped or so heated isn't calculated.", "The remaining notes are on the crystal's structure and ground state.", "The gap in r²SCAN is typically 20 to 30% too narrow, by our tests."], "caution": "Some of these results are doubtful; see the notes after them.", "structure": {"cell": {"a": 7.018, "b": 4.798, "c": 4.939}, "sites": [["Al", "8d", 0.1093, 0.2479, 0.031], ["O", "4c", 0, 0.9501, 0.25], ["O", "8d", 0.1541, 0.393, 0.3981]], "relaxed_in": "r²SCAN", "starting_structure": "a calculated one from the Materials Project"}, "values": {"net_doping_per_cm3": [1e+18, 1e+19, 1e+20, 1e+21], "seebeck_coefficient_microvolt_per_K": {"300 K": [618, 422, 237, 115], "600 K": [787, 589, 394, 223], "900 K": [869, 671, 474, 284]}, "seebeck_coefficient_with_scattering_by_density_of_states_microvolt_per_K": {"300 K": [524, 327, 142, 13], "600 K": [661, 463, 268, 96], "900 K": [750, 552, 355, 171]}, "seebeck_coefficient_by_axis_microvolt_per_K": {"a": {"300 K": [607, 410, 225, 106], "600 K": [772, 574, 380, 210], "900 K": [852, 654, 457, 268]}, "b": {"300 K": [670, 472, 283, 133], "600 K": [809, 611, 414, 232], "900 K": [882, 683, 486, 294]}, "c": {"300 K": [623, 426, 240, 122], "600 K": [811, 614, 419, 251], "900 K": [899, 701, 504, 314]}}, "conductivity_over_relaxation_time_1e18_per_ohm_m_s": {"300 K": [0.011, 0.11, 1.0, 6.7], "600 K": [0.006, 0.06, 0.59, 5.0], "900 K": [0.0043, 0.043, 0.43, 4.0]}, "conductivity_over_relaxation_time_by_axis_1e18_per_ohm_m_s": {"a": {"300 K": [0.023, 0.23, 2.0, 12], "600 K": [0.011, 0.11, 1.1, 8.8], "900 K": [0.0073, 0.073, 0.73, 6.7]}, "b": {"300 K": [0.0048, 0.048, 0.48, 4.4], "600 K": [0.0035, 0.035, 0.34, 3.2], "900 K": [0.0027, 0.027, 0.27, 2.6]}, "c": {"300 K": [0.006, 0.06, 0.55, 3.6], "600 K": [0.0035, 0.035, 0.35, 3.1], "900 K": [0.0029, 0.029, 0.29, 2.8]}}, "fermi_level_below_the_valence_band_top_eV": {"300 K": [-0.12, -0.06, 0.0, 0.09], "600 K": [-0.33, -0.21, -0.09, 0.04], "900 K": [-0.58, -0.4, -0.22, -0.04]}, "conductivity_mass_in_electron_masses": {"300 K": [2.5, 2.5, 2.7, 4.2], "600 K": [4.7, 4.7, 4.8, 5.6], "900 K": [6.5, 6.5, 6.6, 7.0]}, "seebeck_mass_in_electron_masses": {"300 K": [2.6, 2.7, 2.8, 4.3], "600 K": [4.9, 4.9, 5.0, 5.9], "900 K": [6.1, 6.1, 6.2, 6.4]}, "highest_power_factor_over_relaxation_time_1e10_W_per_m_K2_s": {"300 K": 8.9, "600 K": 25, "900 K": 33}, "doping_at_that_power_factor_per_cm3": {"300 K": 1e+21, "600 K": 1e+21, "900 K": 1e+21}, "seebeck_coefficient_at_that_power_factor_microvolt_per_K": {"300 K": 115, "600 K": 223, "900 K": 284}, "gap_of_these_bands_eV": 7.5}, "ground_state": {"method": "r²SCAN", "program": "dft", "energy_above_hull_meV_per_atom": 101, "magnetic_order": "none"}, "notes_on_the_results": {"notes": ["The bands are r²SCAN's, corrected by a fit to HSE06's own levels at 48 k-points. Near the edges the fit misses a point that is left out of it by about 3 meV, on average.", "The bands have a gap of 7.50 eV, against a gap of 6.56 eV in r²SCAN with spin–orbit coupling.", "Within 0.3 eV of their top, the valence bands have maxima at Γ (one valley), at the zone-boundary point k = (0, 0, 0.5) (one valley, 0.15 eV lower), at Γ (one valley, 0.17 eV lower), at the zone-boundary point k = (0.5, 0, 0) (one valley, 0.17 eV lower) and further off at other points. Here k is in the reciprocal axes of the conventional cell. Valleys with a barrier of under 15 meV between them count as one.", "The highest power factor is sought among the dopings of 10¹⁷ to 10²¹ per cm³ that give the coefficient the carriers' own sign, and leave the Fermi level within 0.5 eV of the gap. At 300, 600 and 900 K it is still rising at one of those limits.", "The remaining notes are on the crystal's structure and ground state.", "The crystal lies 101 meV per atom above another structure of this formula, a measured one (COD 2300448) in space group R-3c."]}, "run_times": {"this_property": ["r²SCAN+SOC single point with band energies, 4 runs (20 atoms, 72 k-points): from 34 s (bands at 10 k-points) to 82 s (bands at 65 k-points) on 16 vCPUs (AMD EPYC), summing to 3.8 min.", "Gaussian-process model of a hybrid's correction to the bands, 3 runs: 1 to 2 s each on 4 vCPUs (AMD EPYC), summing to 4 s.", "HSE06+SOC single point with band energies, 2 runs (20 atoms, 24 k-points, light settings): 4.6 min (bands at 17 k-points) and 14 min (bands at 21 k-points) on 16 vCPUs.", "BoltzTraP2, band interpolation and Boltzmann transport (20 atoms, 12 bands, 124 irreducible k-points): 6 s on 4 vCPUs (AMD EPYC).", "BoltzTraP2, band interpolation and search for valleys (20 atoms, 12 bands, 124 irreducible k-points): 3 s on 4 vCPUs (AMD EPYC).", "Together these used 6.1 vCPU-hours."]}}